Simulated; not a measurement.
{"formula": "Bi2AlSe2BrCl4", "space_group": "P-1", "property": "orbital make-up of the electronic states", "method": {"name": "r²SCAN+rVV10, with Löwdin's projections of the states", "program": "our DFT code", "known_error": "In our tests on 61 crystals, our DFT code and VASP agreed within 0.05 eV on a centre and 1 point on a share nine times in ten, but another choice of orbitals often changes a share by 10 to 60% of itself, and typically moves a centre by 0.1 eV, or by 0.3 for an early metal's d and 0.7 for a metal's p."}, "notes": ["Our DFT code projects the states on free atoms' orbitals, made orthogonal by Löwdin's method, and our own script averages over energy, so counts and shares are approximate.", "A shell's centre is the mean energy of the middle 80% of its filled states, over all its element's atoms, and its marks are the means around their 10% and 90% points. Its count includes its share of the bonds, so a formally empty shell has one too.", "Energies are from the valence-band top, and states are counted down to −17 eV. A shell may have gaps between its marks, so its centre is a mean and needn't be a level. Weight in a distant band can pull a mark far out, and the centre too.", "The shares of the highest filled and the lowest empty state are means over any states that are degenerate with them. Those within 0.3 eV can differ, since a flatter band nearby can outweigh that state.", "The rest of the states lies in shells that aren't named, such as most elements' outer s, or in no orbital, as between the atoms.", "These states are calculated without spin–orbit coupling, which would split Bi 6p, Br 4p and Se 4p.", "The remaining notes are on the crystal's structure and ground state.", "Without spin–orbit coupling, the gap in r²SCAN+rVV10 of a compound of Pb, Bi or Po can be far wider than the real one, as it is in PbTe and Bi₂Te₃.", "With spin–orbit coupling a gap in r²SCAN+rVV10 is usually too narrow, so it needn't be nearer the real one than the gap without."], "values": {"filled_shells": {"Bi 6s": {"electrons_per_atom": 1.9, "centre_eV": -10.06, "lower_mark_eV": -13.2, "upper_mark_eV": -4.5}, "Bi 6p": {"electrons_per_atom": 2.2, "centre_eV": null, "lower_mark_eV": null, "upper_mark_eV": -1.2}, "Al 3p": {"electrons_per_atom": 1.5, "centre_eV": null, "lower_mark_eV": null, "upper_mark_eV": -3.1}, "Se 4p": {"electrons_per_atom": 4.4, "centre_eV": -1.99, "lower_mark_eV": -5.1, "upper_mark_eV": -0.7}, "Br 4p": {"electrons_per_atom": 5.5, "centre_eV": -2.12, "lower_mark_eV": -4.1, "upper_mark_eV": -0.8}, "Cl 3p": {"electrons_per_atom": 5.5, "centre_eV": -2.72, "lower_mark_eV": -4.6, "upper_mark_eV": -1.5}}, "shares_within_0.3_eV_of_the_valence_band_top_percent": {"Se 4p": 49, "Br 4p": 32, "Bi 6p": 11, "Bi 6s": 6, "Cl 3p": 2, "the rest": 1}, "shares_within_0.3_eV_of_the_conduction_band_bottom_percent": {"Bi 6p": 70, "Se 4p": 7, "Cl 3p": 3, "Br 4p": 2, "Bi 6s": 1, "the rest": 16}, "shares_of_the_highest_filled_state_percent": {"Se 4p": 47, "Br 4p": 36, "Bi 6p": 9, "Bi 6s": 6, "Cl 3p": 1, "the rest": 1}, "shares_of_the_lowest_empty_state_percent": {"Bi 6p": 74, "Se 4p": 4, "Cl 3p": 3, "Bi 6s": 1, "the rest": 17}}, "structure": {"cell": {"a": 6.827, "b": 8.217, "c": 11.319, "alpha": 68.86, "beta": 73.73, "gamma": 72.49}, "sites": [["Bi", "2i", 0.2786, 0.1208, 0.1235], ["Bi", "2i", 0.2788, 0.6133, 0.1309], ["Al", "2i", 0.1646, 0.2285, 0.4624], ["Se", "2i", 0.4316, 0.7103, 0.8652], ["Se", "2i", 0.4392, 0.2104, 0.8562], ["Br", "1a", 0, 0, 0], ["Br", "1c", 0, 0.5, 0], ["Cl", "2i", 0.051, 0.1534, 0.6668], ["Cl", "2i", 0.0604, 0.6487, 0.6618], ["Cl", "2i", 0.3353, 0.9888, 0.4095], ["Cl", "2i", 0.3493, 0.4229, 0.4154]], "relaxed_in": "r²SCAN+rVV10", "starting_structure": "a measured one from the Crystallography Open Database"}, "ground_state": {"method": "r²SCAN+rVV10", "program": "our DFT code", "energy_above_hull_meV_per_atom": 0, "magnetic_order": "none"}, "notes_on_the_results": {"notes": ["Part of Bi 6p lies far down, among the s bands, which pull its lower mark down to −10.7 eV, and can pull its centre too, which comes out at −3.52 eV, so neither is given as a value.", "Part of Al 3p lies far down, among the s bands, which pull its lower mark down to −15.1 eV, and can pull its centre too, which comes out at −8.73 eV, so neither is given as a value."]}, "run_times": {"this_property": ["Our DFT code, r²SCAN+rVV10 single point with density of states (20 atoms, 48 k-points, 432-point k-mesh for the density of states): 97 s on 16 vCPUs (AMD EPYC)."]}}